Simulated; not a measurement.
{"formula": "PdAu", "space_group": "Pm-3m", "property": "orbital make-up of the electronic states", "method": {"name": "r²SCAN, with Löwdin's projections of the states", "program": "our DFT code", "known_error": "In our tests on 61 crystals, our DFT code and VASP agreed within 0.05 eV on a centre and 1 point on a share nine times in ten, but another choice of orbitals often changes a share by 10 to 60% of itself, and typically moves a centre by 0.1 eV, or by 0.3 for an early metal's d and 0.7 for a metal's p."}, "notes": ["Our DFT code projects the states on free atoms' orbitals, made orthogonal by Löwdin's method, and our own script averages over energy, so counts and shares are approximate.", "A shell's centre is the mean energy of the middle 80% of its filled states, over all its element's atoms, and its marks are the means around their 10% and 90% points. Its count includes its share of the bonds, so a formally empty shell has one too.", "Energies are from the Fermi level, and states are counted down to −12 eV. A shell may have gaps between its marks, so its centre is a mean and needn't be a level. Weight in a distant band can pull a mark far out, and the centre too.", "Densities of states are of both spins, and are converged to about 5%, except beside narrow peaks and in dips. Those at the Fermi level are averaged over about 0.1 eV, so beside a steep edge they take in its tail.", "The rest of the states lies in shells that aren't named, such as most elements' outer s, or in no orbital, as between the atoms. Most metals' empty p shells aren't projected on, so their neighbours' counts and shares take in part of that weight.", "These states are calculated without spin–orbit coupling, which would split Au 5d."], "caution": "The crystal's structure or ground state is in some doubt; see the notes after the results.", "values": {"filled_shells": {"Pd 4d": {"electrons_per_atom": 9.4, "centre_eV": -1.96, "lower_mark_eV": -4.7, "upper_mark_eV": -0.5}, "Au 5d": {"electrons_per_atom": 9.7, "centre_eV": -3.67, "lower_mark_eV": -5.2, "upper_mark_eV": -1.2}}, "states_at_the_fermi_level_per_eV_per_atom": 0.62, "mean_states_per_eV_per_atom_in_ranges_from_the_fermi_level": {"−1.5 to 0 eV": 1.94, "−0.3 to 0 eV": 1.1, "0 to 0.3 eV": 0.33, "0 to 1.5 eV": 0.26}, "shares_at_the_fermi_level_percent": {"Pd 4d": 60, "Au 5d": 27, "the rest": 12}, "states_at_the_fermi_level_per_eV_per_atom_of_its_element": {"Pd 4d": 0.74, "Au 5d": 0.34}}, "structure": {"cell": {"a": 3.193}, "sites": [["Pd", "1a", 0, 0, 0], ["Au", "1b", 0.5, 0.5, 0.5]], "relaxed_in": "r²SCAN", "starting_structure": "a calculated one from the Alexandria database"}, "ground_state": {"method": "r²SCAN", "program": "our DFT code", "energy_above_hull_meV_per_atom": 26, "magnetic_order": "none"}, "notes_on_the_results": {"notes": ["Within 1.5 eV of the Fermi level the density of states, per eV and atom and averaged over about 0.1 eV, is highest (2.99) at −1.30 eV. It stays above half of that from −1.98 to −0.88 eV, which reaches beyond those 1.5 eV. Within 1.5 eV of the Fermi level it is lowest (0.18) at +0.50 eV.", "The remaining notes are on the crystal's structure and ground state.", "The crystal lies 26 meV per atom above another structure of this formula, one from our own calculations in space group I4_1/amd."]}, "run_times": {"this_property": ["Our DFT code, r²SCAN single point with density of states (2 atoms, 11×11×11 k-mesh, 21×21×21 k-mesh for the density of states): 6 s on 4 vCPUs (AMD EPYC)."]}}